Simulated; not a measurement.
{"formula": "CaMg3O4", "space_group": "Cmmm", "property": "band gap", "method": {"name": "HSE06, without phonons or spin–orbit coupling, but for the values that name the coupling", "program": "dft", "known_error": "In our tests on four oxides of alkali or alkaline-earth metals to which it gave over 4 eV, HSE06 was 1.0 to 1.7 eV narrower than the measured band gap."}, "notes": ["In hindsight, the tests on four oxides probably overstate HSE06's error by about a fifth, since for Li₂O and CaO they set its indirect gap against a measured one that is probably direct. With its direct gaps for those two, HSE06 is about 0.8 to 1.35 eV too narrow."], "values": {"band_gap_eV": 5.81, "gap_type": "direct", "valence_top_at": "Γ", "conduction_bottom_at": "Γ", "least_direct_gap_eV": 5.81, "band_gap_with_spin_orbit_eV": 5.8}, "structure": {"cell": {"a": 6.194, "b": 8.747, "c": 3.089}, "sites": [["Ca", "2a", 0, 0, 0], ["Mg", "2b", 0.5, 0, 0], ["Mg", "4f", 0.25, 0.25, 0.5], ["O", "4h", 0.268, 0, 0.5], ["O", "4i", 0, 0.2588, 0]], "relaxed_in": "r²SCAN", "starting_structure": "a calculated one from the Alexandria database"}, "ground_state": {"method": "r²SCAN", "program": "dft", "energy_above_hull_meV_per_atom": 97, "band_gap_eV": 4.97, "magnetic_order": "none"}, "notes_on_the_results": {"notes": ["The gap with spin–orbit coupling is HSE06's, less the 0.01 eV that the coupling takes from the gap in r²SCAN on this structure."]}, "run_times": {"this_property": ["HSE06 single point with band energies (8 atoms, 54 k-points, bands at 4 k-points): 7 s on 16 vCPUs (AMD EPYC).", "r²SCAN+SOC single point with band energies (8 atoms, 120 k-points, with a search for the band edges over many further k-points): 6 s on 16 vCPUs (AMD EPYC).", "Together these used 3.5 vCPU-minutes.", "Of these, the runs added for a study of the band edges with spin–orbit coupling (methods run: r²SCAN+SOC) used 96 vCPU-seconds.", "A calculation may also rest on runs that weren't added for it."]}}